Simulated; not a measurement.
{"formula": "Ca2AuGa4Al3", "space_group": "P-4m2", "property": "plasma frequency and Fermi velocity", "method": {"name": "r²SCAN", "program": "The DFT code and BoltzTraP2 26.3.1", "known_error": "In our tests on 28 metals, its plasma frequencies missed the measured ones by 13% in the median and were mostly too high, most of all in the magnets Fe and FeSn, at 1.7 and 2.6 times the measured."}, "notes": ["BoltzTraP2 interpolated the bands from 4692 irreducible k-points. The sums over the Fermi surface are at 300 K, without spin–orbit coupling. The plasma frequency is Drude's, unscreened. All electrons are taken to have one mean free path λ, which isn't calculated. Correlations that make electrons heavier are left out."], "values": {"plasma_frequency_eV": 4.69, "rms_fermi_velocity_1e5_m_per_s": 8.52, "resistivity_times_mean_free_path_1e-16_ohm_m2": 20.2, "lowest_plasma_frequency_eV": 2.19, "highest_plasma_frequency_eV": 5.53, "resistivity_times_mean_free_path_along_best_axis_1e-16_ohm_m2": 14.7, "resistivity_times_mean_free_path_along_worst_axis_1e-16_ohm_m2": 76.4}, "structure": {"cell": {"a": 4.241, "c": 11.073}, "sites": [["Ca", "2g", 0, 0.5, 0.2456], ["Au", "1a", 0, 0, 0], ["Ga", "1c", 0.5, 0.5, 0.5], ["Ga", "1d", 0, 0, 0.5], ["Ga", "2g", 0, 0.5, 0.8604], ["Al", "1b", 0.5, 0.5, 0], ["Al", "2g", 0, 0.5, 0.6356]], "relaxed_in": "r²SCAN", "starting_structure": "a calculated one from the Alexandria database"}, "ground_state": {"method": "r²SCAN", "program": "dft", "energy_above_hull_meV_per_atom": 87, "magnetic_order": "none"}, "notes_on_the_results": {"notes": ["The plasma frequency is 5.53 eV in the ab plane and 2.19 along c, with a root mean square of 4.69. On their own k-mesh, these sums have 0.23 states per eV and atom at the Fermi level.", "The resistivity times λ is 14.7 × 10⁻¹⁶ Ω m² in the ab plane and 76.4 along c, with a harmonic mean of 20.2."]}, "run_times": {"this_property": ["r²SCAN single point with band energies (10 atoms, 256 k-points, bands at 50 k-points): 13 s on 4 vCPUs (AMD EPYC).", "r²SCAN single point with band energies, 12 runs (10 atoms, 256 k-points): from 9 s (bands at 105 k-points) to 56 s (bands at 1,734 k-points) on 16 vCPUs (AMD EPYC), summing to 4.5 min.", "BoltzTraP2, band interpolation and Boltzmann transport, 5 runs (10 atoms, 4 bands): from 4 s (50 irreducible k-points) to 26 s (1,734 irreducible k-points) on 4 vCPUs (AMD EPYC), summing to 49 s.", "BoltzTraP2, band interpolation and Boltzmann transport (10 atoms, 4 bands, 4,692 irreducible k-points): 1.7 min on 32 vCPUs (Intel Xeon).", "Together these used 2.2 vCPU-hours."]}}